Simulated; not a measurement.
{"formula": "Ca3Ni4Si4N3", "space_group": "I4/mmm", "property": "Bader charges", "method": {"name": "r²SCAN, with Bader's analysis of the density", "program": "our DFT code", "known_error": "In our tests on over 100 crystals, our DFT code's and VASP's mean charges of an element differed by 0.01 e in the median, and by about 0.3 e at most, in perchlorates, where our DFT code's match a calculation with all the electrons."}, "notes": ["Sites are numbered by element in the order of the structure's list, and are given only where an element's atoms differ by 0.05 e or more.", "A Bader charge is not an oxidation state: in a salt it's usually smaller, and in an alloy it also counts how the atoms share the space.", "Our own script averages the atoms' charges, and gives any maximum of the density on a bond between two like atoms of a non-metal or metalloid to those atoms.", "Electrons between the atoms, as in an electride, count as an atom's unless the density has a maximum there."], "values": {"mean_charges_e": {"Ca": 1.48, "Ni": -0.51, "Si": 1.07, "N": -2.22}, "charges_of_unlike_sites_e": {"Si1": 1.15, "Si2": 0.98, "N1": -2.36, "N2": -2.15}, "mean_basin_volumes_Å3": {"Ca": 12.3, "Ni": 14.2, "Si": 11.7, "N": 17.5}}, "structure": {"cell": {"a": 3.629, "c": 29.314}, "sites": [["Ca", "2a", 0, 0, 0], ["Ca", "4e", 0, 0, 0.2901], ["Ni", "8g", 0, 0.5, 0.1039], ["Si", "4e", 0, 0, 0.1513], ["Si", "4e", 0, 0, 0.4411], ["N", "2b", 0, 0, 0.5], ["N", "4e", 0, 0, 0.2088]], "relaxed_in": "r²SCAN", "starting_structure": "a calculated one, made by putting other elements into a structure from the Materials Project or the Crystallography Open Database and relaxing it with the learned potential PET-OMat"}, "ground_state": {"method": "r²SCAN", "program": "our DFT code", "energy_above_hull_meV_per_atom": 31, "magnetic_order": "none"}, "run_times": {"this_property": ["Our DFT code, r²SCAN single point with Bader charges (14 atoms, 484 k-points): 37 s on 4 vCPUs (AMD EPYC)."]}}